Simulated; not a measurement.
{"formula": "HfSiSe", "space_group": "P4/nmm", "property": "optical response and colour of a metal", "method": {"name": "r²SCAN", "program": "dft", "known_error": "In our tests on 21 metals, its reflectance near 633 nm missed the measured one by 4 percentage points in the median, but by 19 to 28 in copper, TiN and AuAl₂, and in an earlier test by 38 in VN."}, "notes": ["The spectrum is that of independent particles, without local fields or spin–orbit coupling. The free electrons' damping isn't calculated, but taken as 0.1 eV. The transitions between bands are smeared by 0.1 eV, and their lifetimes, which would smooth peaks and dips, are left out.", "A reflectance is a flat surface's at normal incidence, and the colour is that of its mirror reflection in daylight. They and ε are means over polarisations. The film is free-standing and has that mean ε, and the sunlight is AM1.5G. The sphere is far smaller than the wavelength, and a value for a range is a mean over photon energy. The dip is the lowest clear local minimum from 390 to 750 nm, and its place is only rough.", "Local fields would change ε most for light polarised perpendicular to its layers.", "The lowest plasmon is taken as the first energy at which ε₁ rises through zero with an ε₂ under 2, or under 5 if that zero is sharp. The strongest peak of energy loss can lie far higher. Over 8 eV ε₁ often grazes zero, so the plasmon can be many eV wide, and another zero could have counted. Its energy hasn't been tested against measurement."], "caution": "The crystal's structure or ground state is in some doubt; see the notes after the results.", "values": {"unscreened_plasma_energy_of_free_electrons_eV": 3.51, "least_unscreened_plasma_energy_over_polarisations_eV": 1.27, "polarisation_of_plasmon_and_onset": "across c", "lowest_plasmon_eV": 19.98, "interband_onset_eV": null, "reflectance_percent": {"450 nm": 38, "550 nm": 34, "633 nm": 32, "650 nm": 32}, "permittivity_at_633_nm": {"ε1": 7.7, "ε2": 7.1}, "dip_in_reflectance": {"wavelength_nm": 630, "reflectance_percent": 32}, "interband_ε2": {"0.5 eV": 63, "0.75 eV": 18, "1 eV": 7.7, "1.25 eV": 5.3, "1.5 eV": 6.0, "2 eV": 7.0, "3 eV": 11, "5 eV": 11}, "colour_CIELAB": {"L*": 65, "a*": -1, "b*": -5, "C*": 5}, "sunlight_absorbed_by_an_opaque_piece_percent": 56, "daylight_through_a_10_nm_film_percent": 44, "width_of_hyperbolic_range_eV": 0.37, "absorption_of_a_small_sphere_in_water_um2_per_um3": {"400 to 700 nm": 10, "700 to 1350 nm": 9.7}, "mean_interband_ε2_from_800_to_2500_nm": 16}, "structure": {"origin_choice": 2, "cell": {"a": 3.529, "c": 9.289}, "sites": [["Hf", "2c", 0.25, 0.25, 0.2292], ["Si", "2a", 0.75, 0.25, 0], ["Se", "2c", 0.25, 0.25, 0.6478]], "relaxed_in": "r²SCAN", "starting_structure": "a measured one from the Crystallography Open Database"}, "ground_state": {"method": "r²SCAN", "program": "dft", "energy_above_hull_meV_per_atom": 0, "magnetic_order": "none"}, "notes_on_the_results": {"notes": ["The free electrons' plasma energy is 3.51 eV (4.2 across c and 1.3 along c). The plasmon is given for light polarised across c, where the crystal conducts best. That polarisation's ε₁ first rises through zero at 1.51 eV, but with an ε₂ of 6.6 that is too damped to count as a plasmon. The lowest zero that is sharp, or has little loss, is the plasmon at 19.98 eV.", "Up to 8 eV, the mean ε₂ of the transitions between bands has local peaks of 13 at 3.7 eV and 13 at 6.3 eV. For light polarised across c, the ε₂ of the transitions between bands is already over 1 at 0.3 eV, the lowest energy that is looked at, so no onset is given. A clear window, in which it stays under 1 just above the plasmon, is looked for only where the plasmon lies under 5 eV.", "At 633 nm, depending on the polarisation, it reflects 30% across c and 36% along c, a contrast of 6 points.", "Between 0.5 and 5 eV, a small sphere of it in water absorbs with its most prominent peak at 1.39 eV, where its cross-section for each volume is 16 μm² per μm³ and ε is −2.8 + 6.5i for the polarisation that absorbs most. By 5 eV that cross-section has risen further, to 33. The sphere's plasmon needs ε₁ near −3.5 and a small ε₂.", "From 0.89 eV to 1.26 eV the crystal is hyperbolic: ε₁ is negative for one polarisation and positive for another, and in both larger in size than ε₂. The loss matters least at 1.02 eV, where ε is −19 + 11i across c and 8.2 + 4.5i along c. Its lower end is set by the positive ε₁, where ε is 5.9 + 6.0i along c. Its upper end is set by the negative ε₁, where ε is −6.8 + 6.9i across c.", "The remaining notes are on the crystal's structure and ground state.", "Its volume ends 5% larger and its cell's c ends 12% longer than in the measured structure from which it began, which is beyond the usual error."]}, "run_times": {"this_property": ["r²SCAN single point with independent-particle optics (6 atoms, 486 k-points, 44 empty bands): 9.9 min on 4 vCPUs (AMD EPYC)."]}}